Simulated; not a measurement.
{"formula": "Ca3BiBr3", "space_group": "Pm-3m", "property": "refractive index and optical absorption", "method": {"name": "r²SCAN+rVV10 by independent particles, moved to HSE06's gap, without excitons, local fields, phonons or spin–orbit coupling", "program": "dft", "known_error": "In our tests on 54 crystals with direct gaps over 1.2 eV, it missed the refractive index measured below the gap by 3% on average, while Abbe numbers were about a quarter too high, and absorption near the edge was often only half the measured."}, "notes": ["The onsets share the error of HSE06's gap. In our tests on 56 compounds of Tl, Pb or Bi, HSE06 without spin–orbit coupling missed the measured gap by 0.5 eV on average, and was usually too wide.", "The remaining notes are on the crystal's structure and ground state.", "Without spin–orbit coupling, the gap in r²SCAN+rVV10 of a compound of Pb, Bi or Po can be far wider than the real one, as it is in PbTe and Bi₂Te₃.", "With spin–orbit coupling a gap in r²SCAN+rVV10 is usually too narrow, so it needn't be nearer the real one than the gap without."], "caution": "Some of these results are doubtful; see the notes after them.", "structure": {"cell": {"a": 6.11}, "sites": [["Ca", "3c", 0, 0.5, 0.5], ["Bi", "1b", 0.5, 0.5, 0.5], ["Br", "3d", 0.5, 0, 0]], "relaxed_in": "r²SCAN+rVV10", "starting_structure": "a calculated one, made by putting other elements into a structure from the Materials Project or the Crystallography Open Database and relaxing it with the learned potential PET-OMat"}, "values": {"refractive_index_at_long_wavelengths": 2.19, "electronic_permittivity": 4.78, "refractive_index_at_589_nm": 2.41, "abbe_number": null, "onset_of_direct_absorption_at_1_per_μm_eV": 2.4, "onset_above_band_gap_eV": 0.0, "onset_of_direct_absorption_at_10_per_μm_eV": 2.82, "direct_absorption_at_589_nm_per_μm": 0, "efficiency_of_an_ideal_solar_cell_0.5_μm_thick_by_direct_absorption_percent": 14.2}, "ground_state": {"method": "r²SCAN+rVV10", "program": "dft", "energy_above_hull_meV_per_atom": 19, "magnetic_order": "none"}, "notes_on_the_results": {"notes": ["Every transition is moved up by 0.49 eV, which makes the least direct gap 2.40 eV, as in HSE06. That is also its band gap.", "The transition across r²SCAN+rVV10's least direct gap, at Γ, is allowed: its Kane energy 2|p|²/m is 2.43 eV, as a mean over polarisations. Several states lie at each end, and the Kane energy is summed over those at one end.", "Up to 9 eV, the mean ε₂, smoothed by 0.1 eV, has peaks of 4.8 at 5.4 eV, 4.7 at 6.0 eV, 5.0 at 7.1 eV and 5.3 at 8.4 eV.", "The index rises by 0.3058 from 656 to 486 nm, for an Abbe number of 4.6, which doesn't count, since the crystal absorbs at or near those wavelengths.", "Sunlight (AM1.5G) offers 7.5 mA/cm² above the band gap of 2.40 eV, of which a film 500 nm thick on a mirror, with no reflection at its front, absorbs 7.4. With only the radiative loss of a perfect absorber with that gap, a film's efficiency would be 14.2%.", "Spin–orbit coupling, which is left out, narrows the least direct gap by 0.52 eV, and may move the onsets by as much. The absorption at 589 nm could then be much stronger. A solar cell's efficiency could be far from this one."]}, "run_times": {"this_property": ["HSE06 single point with band energies (7 atoms, 54 k-points, bands at 1 k-point): 21 s on 16 vCPUs (Intel Xeon).", "r²SCAN+rVV10 single point with independent-particle optics (7 atoms, 5×5×5 k-mesh, 88 bands, k·p interpolation between the k-points): 29 s on 4 vCPUs (Intel Xeon).", "r²SCAN+rVV10 single point with independent-particle optics (7 atoms, 5×5×5 k-mesh, 1 k-point for the optics, 30 empty bands): 15 s on 4 vCPUs (Intel Xeon).", "Together these used 8.5 vCPU-minutes."]}}